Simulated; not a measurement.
{"formula": "IrSbAs", "space_group": "P2_1/c", "property": "relaxed structure and formation energy", "method": {"name": "r²SCAN", "program": "our DFT code", "known_error": "On compounds other than oxides and halides in our tests, it missed measured formation enthalpies by 0.06 eV per atom and volumes by 1.6% on average. Its competing phases and elements may have used any of our builds. Put on one zero, their energies agreed within 0.13 meV per atom in nine of ten, but about one magnetic run in fifty ended in another state."}, "notes": ["A learned potential took the relaxation's first steps, and DFT finished it. No distortion of lower symmetry was looked for, except any that an order of spins or orbitals brings, so the crystal may be unstable against one.", "The values with spin–orbit coupling rest on a further run, with no atom moved. All the others leave it out. In our tests on six compounds, our DFT code and VASP differed by 0.01 eV per atom on average in the coupling's effect on the formation energy.", "The hull is built from a list of measured and predicted phases of these elements, in the same method. Most of those were relaxed by a learned potential and then loosely by DFT, which in a few left the potential's cell as it was.", "In our tests the cohesive energies of 22 transition metals missed by 0.4 eV per atom on average, and a compound carries its elements' errors in proportion.", "The formation energy is relative to fcc Ir, rhombohedral Sb and black As (not its usual form)."], "caution": "Some of these results are doubtful; see the notes after them.", "values": {"formation_energy_eV_per_atom": -0.524, "energy_above_hull_meV_per_atom": 0, "cohesive_energy_eV_per_atom": 4.7, "band_gap_eV": 0.96, "gap_is_direct": false, "least_direct_gap_eV": 1.04, "density_g_per_cm3": 10.81, "volume_Å3_per_atom": 19.91, "magnetic_order": "none", "formation_energy_with_spin_orbit_eV_per_atom": -0.512, "band_gap_with_spin_orbit_eV": 0.91, "least_direct_gap_with_spin_orbit_eV": 0.98, "dimensions_of_bonding": 3, "is_polar": false, "nearest_neighbours_Å": {"Ir–As": 2.46, "Ir–Sb": 2.66}, "neighbours": {"Ir": "3 As (2 at 2.46 and 1 at 2.47 Å), 3 Sb (1 at 2.66, 1 at 2.67 and 1 at 2.68 Å) and 1 Ir at 2.95 Å", "Sb": "3 Ir (1 at 2.66, 1 at 2.67 and 1 at 2.68 Å) and 3 As (1 at 2.66, 1 at 3.34 and 1 at 3.44 Å) [4 more As at 3.63 to 3.73 Å]", "As": "3 Ir (2 at 2.46 and 1 at 2.47 Å) and 3 Sb (1 at 2.66, 1 at 3.34 and 1 at 3.44 Å)"}, "shortest_distances_of_other_pairs_Å": {"Sb–Sb": 3.46}, "lowest_mixture_of_other_formulas": [{"formula": "IrAs2", "space_group": "P2_1/c", "share_of_atoms": 0.5, "formation_energy_eV_per_atom": -0.555, "structure_is_from": "the Materials Project"}, {"formula": "IrSb2", "space_group": "P2_1/c", "share_of_atoms": 0.5, "formation_energy_eV_per_atom": -0.434, "structure_is_from": "the Materials Project"}], "energy_above_that_mixture_meV_per_atom": -30}, "measured": ["Measured on IrAsSb (phase not stated): band gap 0.4 eV (ceramic, thermal gap, approximate, from data up to 800 K, resistivity vs temperature).", "Measured on IrAsSb (phase not stated): band gap 0.4 eV (ceramic, approximate thermal gap, sintered sample, data up to 800 K, resistivity versus temperature).", "Measured: density 11.04 g/cm³ (arsenopyrite, 298 K)."], "structure": {"cell": {"a": 6.383, "b": 6.344, "c": 6.442, "beta": 113.64}, "sites": [["Ir", "4e", 0.2153, 0.008, 0.204], ["Sb", "4e", 0.3459, 0.6276, 0.1301], ["As", "4e", 0.1524, 0.136, 0.8226]], "relaxed_in": "r²SCAN", "before_relaxation": {"source": "a calculated one from the Alexandria database", "space_group": "P2_1/c", "cell": {"a": 6.431, "b": 6.393, "c": 6.495, "beta": 113.81}, "sites": [["Ir", "4e", 0.2152, 0.008, 0.2035], ["Sb", "4e", 0.3462, 0.6288, 0.1294], ["As", "4e", 0.1526, 0.1366, 0.8222]]}}, "notes_on_the_results": {"notes": ["Through its 3 As, Ir shares an edge with 1 Ir, and corners with 4 Ir (Ir–As–Ir 126 to 129°) and 9 Sb. Through its 3 As, Sb shares an edge with 1 Sb, and corners with 9 Ir and 4 Sb (Sb–As–Sb 74 to 128°).", "Another structure of this formula, one from the Materials Project in space group P2_1/c too but with its atoms arranged differently, lies 108 meV per atom above the crystal.", "The relaxed crystal is itself among the listed phases, one from Alexandria.", "No moments survive from a start with parallel spins.", "The band gap is indirect, from a point near k = (0.45, 0.02, −0.28) to the zone-boundary point k = (0.5, 0.5, −0.5). The least direct gap lies at the zone-boundary point k = (0.5, 0.5, −0.5). Here k is in the reciprocal axes of the conventional cell.", "Without spin–orbit coupling, a narrow gap in r²SCAN of a compound of Sb, Te, Hg or Tl can be too wide as well as too narrow."]}, "run_times": {"relaxation_and_ground_state": ["The learned potential PET-MAD, first guess at the structure, which DFT may not use (12 atoms): 10 s on 4 vCPUs (Intel Xeon).", "Our DFT code, r²SCAN single point, 3 runs (12 atoms): from 13 s (48 k-points) to 26 s (180 k-points) on 4 vCPUs (AMD EPYC), summing to 61 s.", "Our DFT code, r²SCAN relaxation (12 atoms, 72 k-points, 7 steps): 16 s on 16 vCPUs (AMD EPYC).", "Our DFT code, r²SCAN single point with band energies (12 atoms, 96 k-points, bands at 181 k-points): 16 s on 16 vCPUs (AMD EPYC).", "Our DFT code, r²SCAN single point with band energies, 3 runs (12 atoms, 96 k-points): from 17 s (bands at 32 k-points) to 23 s (bands at 27 k-points) on 4 vCPUs (AMD EPYC), summing to 58 s.", "Our DFT code, r²SCAN+SOC single point with band energies (12 atoms, 48 k-points, bands at 14 k-points): 20 s on 16 vCPUs (AMD EPYC).", "Together these used 22 vCPU-minutes."]}}